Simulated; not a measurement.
{"material": "amorphous SiO₂/largely crystalline HfO₂ with an oxide layer of 50% Dy and 50% Pa", "family": "dipole layers between amorphous silica and largely crystalline hafnia", "design": {"dopant": "Dy", "codopant": "Pa", "share": 50}, "added_cations_1e14_per_cm2": {"Dy": 3.63, "Pa": 3.63}, "method": "Learned potentials made this structure. NEP89 quenched the two films, and PET-MAD relaxed them, and then, with every mass set to 25 u, melted the middle of the stack at 5000 K, held it at 3200 K for 4.5 ps, cooled it to 1400 K in 9 ps and then to 100 K, and relaxed it. r²SCAN in our DFT code at 500 eV (PAW, Γ point, dipole correction) then relaxed it for up to 12 steps, towards 0.12 eV/Å. Atoms tagged 0 stayed where the potentials put them, and those tagged 2 moved as one body. The undoped stacks' and crystalline oxides' values were calculated beforehand in our DFT code, with the same PAW files. A threshold shift is the vacuum step of a blank, which is the same stack with a layer of HfO₂, less this stack's. The learned potential is poor for open 4f shells, so it melted Y in place of Dy, and only the DFT relaxation tells the two apart. There Dy is trivalent, with its 4f electrons held in the core, so their levels are left out of the gap.", "check_against_measurements": "This method missed its check: for six elements, differences between mean shifts were 0.32 V off, where 0.25 was allowed and predicting no change gives 0.44. That supports a large change's direction, and not its size. The other quantities are unchecked. Measured with Dy alone, in other stacks: about −0.25 V from a 1 nm cap, of which an unknown share reached the interface (Van Elshocht et al., Journal of Vacuum Science and Technology B 27, 209, 2009). No measured shift was compared for Pa.", "limits": "There is no silicon channel, gate metal or fixed charge, and the layer was put at the interface by hand. The potentials have no explicit long-range electrostatics. PET-MAD's energies favour large dipoles more than r²SCAN's do, so it probably exaggerates differences between layers. The slab's free faces can set its gap. The melt's height is fixed by an assumed volume for each oxide, which the added thickness mostly repeats.", "note": "This is one small glass. Its step scatters from glass to glass by 0.6 to 1.2 V, depending on the layer, so only the mean of many is a prediction. A state's shares are as our DFT code divides it among the atoms, and another division would give other shares.", "caution": "Some of these results are doubtful; see the notes after them.", "zero_of_the_shifts": "The blank only adds HfO₂ to HfO₂, which should shift nothing, yet its vacuum step lies 0.26 ± 0.05 V from that of the stack with no layer, for an unknown cause. So the zero of these shifts is unsure by about that much, and those from the blank were mostly more negative than the measured ones. This layer's mean shift is negative from the blank and positive from the stack with no layer, so the calculation doesn't show which way it moves a threshold.", "threshold_shift_of_all_cells_V": {"mean": -0.192, "standard_error": 0.068, "cells": 128, "mean_from_the_stack_with_no_layer": 0.073}, "r2SCAN": {"vacuum_step_hafnia_less_silica_eV": -1.38, "slab_gap_eV": 2.929, "highest_filled_state_shares": {"Si": 0.0, "O": 0.95, "Hf": 0.05, "Pa": 0.0, "Dy": 0.0}, "lowest_empty_state_shares": {"Si": 0.0, "O": 0.09, "Hf": 0.01, "Pa": 0.9, "Dy": 0.0}, "threshold_shift_V": 0.418, "largest_force_left_eV_per_angstrom": 0.117, "dopants": {"Dy": {"effective_coordination_number": 5.56, "oxygen_bond_angstrom": 2.261, "share_of_its_oxygens_on_Si": 0.36, "share_of_its_oxygens_on_Hf": 0.64}, "Pa": {"effective_coordination_number": 5.36, "oxygen_bond_angstrom": 2.182, "share_of_its_oxygens_on_Si": 0.33, "share_of_its_oxygens_on_Hf": 0.52}}, "Si_O_Si_bridges": 40, "oxygens_on_one_Si": 16, "O_O_bonds": 0}, "structure_from_the_learned_potentials": {"cell_angstrom": [10.5, 10.5, 30.0], "elements": "Si O Si O O Si Si O Si O O O O Si O Si O O O O Si O Si O O Si Si Si O O O O Si O O Si O O O Si O O O Si O Si O O O O O O O Si Si O O O O O O O Si Si Si O Si O O Si O O Hf Hf Hf Hf Hf O O O Hf Hf O Hf Hf O O O O O O Hf O O O O O O Hf Hf O Hf O O O O O O Hf O O O Hf O Hf O Hf Hf O O O O O Hf O Hf O O O O O Hf Hf O Hf Hf O O O O O O O O O O O Pa O Pa O Pa O Pa O O Dy O O Dy O O O O O O Dy Dy", "tags": "111100101001000000000101111000010101001010100010101100110001111111110011222122222111221121121212111112121112121222121121221212121221122121112122111111111111111111111111", "positions_angstrom": [[7.9, 5.152, 9.045], [2.455, 2.104, 12.078], [2.142, 5.46, 14.521], [5.117, 9.699, 14.659], [0.617, 8.298, 5.968], [5.634, 7.336, 8.648], [3.498, 3.06, 15.674], [6.863, 6.361, 9.098], [0.054, 9.275, 12.174], [8.092, 10.269, 8.044], [0.619, 5.64, 6.103], [4.926, 8.012, 9.914], [3.835, 1.949, 5.477], [0.667, 4.243, 6.933], [4.625, 6.351, 7.822], [8.202, 0.136, 6.449], [4.425, 3.103, 7.719], [7.179, 9.641, 5.637], [0.771, 4.534, 8.532], [8.822, 2.155, 8.678], [4.677, 1.736, 8.557], [6.824, 6.03, 15.162], [8.435, 2.931, 7.311], [2.78, 9.652, 9.983], [0.879, 5.82, 15.482], [1.476, 6.684, 11.857], [3.825, 2.732, 11.347], [1.352, 7.004, 6.563], [7.817, 1.752, 6.326], [5.42, 7.312, 5.476], [9.778, 3.491, 6.611], [1.186, 1.384, 9.681], [3.579, 0.453, 6.12], [2.362, 3.853, 14.798], [2.006, 3.444, 6.501], [3.72, 8.598, 10.804], [9.753, 10.49, 5.969], [1.272, 7.04, 8.197], [2.802, 7.352, 11.262], [5.799, 8.831, 6.042], [4.466, 9.181, 12.139], [2.869, 7.014, 6.015], [3.046, 4.019, 10.669], [7.788, 0.97, 9.092], [6.238, 1.427, 8.881], [0.658, 9.84, 6.465], [8.133, 4.296, 10.354], [2.009, 0.063, 5.91], [9.27, 6.048, 8.685], [0.725, 9.852, 8.074], [7.95, 0.463, 10.583], [8.846, 1.498, 12.78], [3.978, 0.544, 7.698], [3.627, 3.347, 6.323], [5.667, 9.177, 13.235], [4.069, 1.774, 10.038], [5.976, 8.555, 7.635], [4.214, 4.76, 5.724], [7.401, 4.099, 7.834], [0.289, 9.557, 10.601], [6.631, 10.487, 12.81], [5.11, 2.837, 12.275], [7.662, 6.791, 13.952], [0.325, 6.03, 9.058], [8.134, 0.22, 12.162], [1.737, 5.562, 12.96], [1.304, 10.274, 9.552], [6.576, 7.871, 13.341], [4.566, 9.791, 5.559], [4.319, 6.324, 6.219], [8.962, 9.363, 12.429], [0.664, 5.949, 10.63], [6.744, 4.436, 22.992], [9.331, 2.683, 24.091], [4.081, 9.685, 24.084], [0.124, 2.664, 20.452], [9.333, 9.682, 24.088], [8.184, 0.936, 24.516], [5.335, 6.184, 22.508], [2.613, 6.185, 22.703], [1.497, 4.436, 22.995], [10.397, 6.084, 20.324], [8.723, 6.51, 19.2], [7.644, 0.744, 19.35], [9.33, 6.181, 24.09], [5.375, 4.438, 24.467], [3.501, 9.944, 17.554], [6.545, 4.461, 20.845], [0.124, 7.938, 24.457], [4.905, 3.88, 15.66], [0.837, 6.15, 18.534], [1.497, 7.936, 22.987], [3.539, 7.254, 19.945], [8.183, 4.436, 24.519], [0.938, 10.079, 18.642], [0.124, 4.431, 24.465], [6.204, 6.002, 18.571], [1.074, 2.631, 18.741], [10.227, 10.144, 16.799], [7.68, 4.597, 19.054], [3.645, 1.625, 14.991], [6.746, 7.93, 22.989], [8.452, 4.402, 17.184], [2.61, 2.688, 22.707], [6.806, 2.683, 18.848], [8.616, 9.366, 19.724], [8.713, 8.4, 17.26], [0.086, 2.678, 22.509], [5.249, 2.674, 20.345], [7.865, 6.182, 22.697], [6.414, 1.12, 16.163], [5.331, 2.694, 22.508], [6.747, 0.936, 22.989], [2.61, 9.686, 22.696], [5.291, 9.948, 16.701], [5.373, 0.937, 24.456], [1.287, 3.085, 10.697], [10.444, 9.892, 20.435], [8.184, 7.928, 24.516], [9.272, 1.185, 20.472], [7.86, 2.687, 22.702], [2.934, 7.939, 24.514], [7.336, 3.02, 14.386], [4.081, 2.687, 24.093], [5.779, 8.025, 16.974], [1.495, 0.935, 22.989], [9.303, 4.214, 20.176], [2.934, 0.934, 24.515], [6.515, 7.695, 20.658], [0.083, 9.687, 22.503], [5.375, 7.936, 24.46], [2.386, 1.148, 18.123], [5.08, 6.213, 20.417], [2.933, 4.439, 24.524], [4.082, 6.186, 24.093], [7.252, 8.034, 18.788], [5.333, 9.681, 22.5], [1.272, 0.932, 20.914], [3.056, 2.922, 17.214], [1.26, 4.513, 20.8], [0.09, 6.181, 22.51], [4.143, 4.393, 20.009], [0.124, 0.93, 24.463], [7.857, 9.683, 22.707], [10.039, 3.157, 15.005], [8.163, 5.773, 12.868], [1.213, 0.894, 16.297], [8.209, 2.404, 16.115], [8.968, 1.074, 17.729], [9.829, 6.728, 16.552], [9.393, 0.566, 15.209], [5.067, 6.029, 16.272], [0.079, 3.249, 12.227], [0.53, 1.725, 14.032], [0.735, 8.337, 16.619], [3.496, 6.301, 14.777], [8.401, 3.762, 12.382], [0.556, 7.803, 12.553], [0.756, 7.974, 20.622], [2.287, 8.026, 18.411], [8.943, 7.397, 14.768], [6.467, 1.084, 20.901], [3.408, 6.103, 17.485], [3.83, 1.659, 19.441], [0.823, 10.385, 13.09], [6.419, 9.94, 18.434], [2.414, 4.481, 18.741], [5.574, 1.694, 14.056]]}, "structure_after_r2SCAN": {"cell_angstrom": [10.5, 10.5, 30.0], "elements": "Si O Si O O Si Si O Si O O O O Si O Si O O O O Si O Si O O Si Si Si O O O O Si O O Si O O O Si O O O Si O Si O O O O O O O Si Si O O O O O O O Si Si Si O Si O O Si O O Hf Hf Hf Hf Hf O O O Hf Hf O Hf Hf O O O O O O Hf O O O O O O Hf Hf O Hf O O O O O O Hf O O O Hf O Hf O Hf Hf O O O O O Hf O Hf O O O O O Hf Hf O Hf Hf O O O O O O O O O O O Pa O Pa O Pa O Pa O O Dy O O Dy O O O O O O Dy Dy", "tags": "111100101001000000000101111000010101001010100010101100110001111111110011222122222111221121121212111112121112121222121121221212121221122121112122111111111111111111111111", "positions_angstrom": [[7.921, 5.178, 8.998], [2.352, 2.243, 11.977], [1.78, 5.683, 14.514], [4.798, 10.192, 14.485], [0.617, 8.298, 5.968], [5.634, 7.336, 8.648], [3.301, 3.488, 15.766], [6.863, 6.361, 9.098], [-0.066, 9.54, 12.213], [8.092, 10.269, 8.044], [0.619, 5.64, 6.103], [4.853, 7.996, 9.898], [3.835, 1.949, 5.477], [0.667, 4.243, 6.933], [4.625, 6.351, 7.822], [8.202, 0.136, 6.449], [4.425, 3.103, 7.719], [7.179, 9.641, 5.637], [0.771, 4.534, 8.532], [8.822, 2.155, 8.678], [4.677, 1.736, 8.557], [6.461, 6.47, 15.222], [8.435, 2.931, 7.311], [2.683, 9.651, 9.922], [0.6, 6.05, 15.577], [1.294, 6.864, 11.832], [3.674, 2.902, 11.212], [1.352, 7.004, 6.563], [7.817, 1.752, 6.326], [5.42, 7.312, 5.476], [9.778, 3.491, 6.611], [1.198, 1.465, 9.543], [3.579, 0.453, 6.12], [2.162, 4.066, 14.706], [2.006, 3.444, 6.501], [3.625, 8.615, 10.744], [9.753, 10.49, 5.969], [1.272, 7.04, 8.197], [2.705, 7.393, 11.287], [5.799, 8.831, 6.042], [4.298, 9.35, 12.032], [2.869, 7.014, 6.015], [2.853, 4.108, 10.459], [7.788, 0.97, 9.092], [6.238, 1.427, 8.881], [0.658, 9.84, 6.465], [8.259, 4.396, 10.333], [2.009, 0.063, 5.91], [9.258, 6.054, 8.522], [0.725, 9.852, 8.074], [7.933, 0.428, 10.558], [8.616, 1.773, 12.685], [3.978, 0.544, 7.698], [3.627, 3.347, 6.323], [5.432, 9.514, 13.159], [4.065, 1.839, 10.034], [5.976, 8.555, 7.635], [4.214, 4.76, 5.724], [7.401, 4.099, 7.834], [0.185, 9.82, 10.642], [6.438, 10.766, 12.699], [4.894, 3.192, 12.18], [7.331, 7.064, 13.957], [0.281, 6.058, 9.01], [7.992, 0.42, 12.152], [1.345, 5.727, 12.958], [1.25, 10.349, 9.53], [6.335, 8.229, 13.384], [4.566, 9.791, 5.559], [4.319, 6.324, 6.219], [8.841, 9.598, 12.532], [0.484, 6.145, 10.597], [6.19, 5.16, 22.817], [8.777, 3.406, 23.916], [3.526, 10.409, 23.908], [-0.418, 3.363, 20.282], [8.779, 10.406, 23.913], [7.63, 1.66, 24.341], [4.78, 6.907, 22.333], [2.059, 6.909, 22.528], [0.943, 5.16, 22.82], [9.89, 6.776, 20.192], [8.28, 7.18, 18.961], [7.126, 1.432, 19.173], [8.776, 6.905, 23.915], [4.821, 5.162, 24.292], [3.021, 10.595, 17.52], [6.048, 5.174, 20.664], [-0.43, 8.662, 24.282], [4.564, 4.49, 15.884], [0.377, 6.819, 18.413], [0.943, 8.66, 22.812], [3.062, 7.985, 19.886], [7.629, 5.16, 24.344], [0.424, 10.665, 18.502], [-0.43, 5.155, 24.29], [5.756, 6.678, 18.369], [0.524, 3.316, 18.566], [9.732, 10.615, 16.71], [7.214, 5.269, 18.883], [3.689, 1.986, 15.324], [6.192, 8.654, 22.814], [8.199, 5.022, 17.1], [2.056, 3.412, 22.532], [6.334, 3.37, 18.655], [8.105, 10.051, 19.525], [8.312, 9.02, 17.054], [-0.468, 3.402, 22.334], [4.75, 3.382, 20.187], [7.311, 6.905, 22.522], [6.21, 1.618, 16.011], [4.777, 3.418, 22.332], [6.193, 1.659, 22.814], [2.056, 10.41, 22.52], [4.776, 10.676, 16.532], [4.819, 1.661, 24.281], [1.135, 3.142, 10.575], [9.9, 10.578, 20.282], [7.63, 8.652, 24.341], [8.738, 1.88, 20.313], [7.305, 3.411, 22.527], [2.38, 8.663, 24.339], [6.984, 3.422, 14.215], [3.527, 3.411, 23.918], [5.275, 8.72, 16.803], [0.94, 1.659, 22.814], [8.775, 4.931, 20.078], [2.38, 1.658, 24.339], [6.034, 8.383, 20.426], [-0.472, 10.41, 22.328], [4.82, 8.66, 24.285], [1.856, 1.763, 18.132], [4.599, 6.912, 20.243], [2.379, 5.163, 24.349], [3.528, 6.91, 23.918], [6.775, 8.731, 18.551], [4.779, 10.405, 22.325], [0.749, 1.634, 20.699], [2.596, 3.47, 17.201], [0.747, 5.211, 20.624], [-0.465, 6.905, 22.335], [3.655, 5.097, 19.804], [-0.43, 1.654, 24.288], [7.302, 10.407, 22.532], [9.603, 3.605, 14.699], [7.744, 6.03, 12.857], [0.818, 1.419, 16.16], [7.885, 2.974, 15.979], [8.544, 1.665, 17.591], [9.503, 7.161, 16.56], [9.03, 1.09, 15.116], [4.634, 6.677, 16.209], [-0.005, 3.349, 12.17], [0.289, 2.068, 14.012], [0.314, 8.831, 16.499], [3.096, 6.605, 14.686], [8.362, 4.058, 12.433], [0.464, 8.059, 12.519], [0.231, 8.665, 20.49], [1.886, 8.714, 18.291], [8.685, 7.602, 14.714], [5.958, 1.792, 20.723], [2.966, 6.816, 17.404], [3.302, 2.319, 19.418], [0.626, 10.666, 13.164], [5.904, 10.622, 18.258], [1.914, 5.138, 18.565], [5.366, 2.005, 13.866]]}, "notes_on_the_results": {"known_limit": "Where our DFT code holds a lanthanide's 4f shell in the core, it uses pslibrary's PAW files with an added f projector. That projector was set by agreement with VASP, so a repeat in VASP isn't wholly independent. "}, "run_times": ["melt and quench of 2 cells with the learned potential PET-MAD, 64 runs (168 atoms): 2,068 to 5,717 s each on 4 vCPUs (AMD EPYC, Intel Xeon).", "r²SCAN relaxation in our DFT code, 128 runs (168 atoms): 324 to 1,745 s each on 16 vCPUs (AMD EPYC, Intel Xeon).", "HSE06 single point in our DFT code, 4 runs (168 atoms): 558 to 1,203 s each on 16 vCPUs (AMD EPYC, Intel Xeon)."]}